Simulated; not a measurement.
{"formula": "ScV6Ga6", "space_group": "Immm", "property": "magnetic ground state among collinear orders", "method": {"name": "r²SCAN", "program": "dft", "known_error": "On metals of V to Ni other than oxides and halides in our tests, it told rightly whether a magnet has a net moment or is an antiferromagnet in 82 of 96, made strong magnets' net moments 14% too large on average, and gave moments to 13 of 22 that have no magnetic order. Its competing phases and elements may have used any of our builds. Put on one zero, their energies agreed within 0.13 meV per atom in nine of ten, but about one magnetic run in fifty ended in another state."}, "notes": ["The moments are spins alone, and a site's is that within a sphere whose radius is about 0.4 of its atom's shortest bond.", "A label such as V1 counts that element's sites, in the structure's order.", "Moments that are too large can reverse the polarisation's sign, as they do in iron.", "In our tests r²SCAN made most magnetic metals' net moments too large, a few by over half. A weak moment can be several times too large, and even a large one may not be real."], "caution": "Some of these results are doubtful; see the notes after them.", "structure": {"cell": {"a": 5.139, "b": 8.969, "c": 8.914}, "sites": [["Sc", "2a", 0, 0, 0], ["V", "4j", 0.5, 0, 0.2441], ["V", "8k", 0.25, 0.25, 0.25], ["Ga", "4g", 0, 0.3402, 0], ["Ga", "4h", 0, 0.3295, 0.5], ["Ga", "4i", 0, 0, 0.3093]], "relaxed_in": "r²SCAN", "starting_structure": "a calculated one from the Open Quantum Materials Database"}, "values": {"magnetic_order": "ferrimagnetic", "kind_of_order_is_decided_in_this_method": true, "net_moment_μB_per_formula_unit": 1.27, "magnetisation_T": 0.072, "site_moments_μB": {"V1": 0.98, "V2": [0.97, -1.36]}, "spin_polarisation_at_fermi_level_percent": -8, "list_of_orders": [{"order": "the ground state's order (spins opposed in half of the V1–V2 pairs at 2.55 Å, all of the V2–V2 pairs at 2.55 Å, none of the V1–V1 pairs at 4.34 Å, all of the V2–V2 pairs at 4.42 Å and none at 4.46 Å)", "energy_meV_per_magnetic_atom": -47}, {"order": "spins opposed in all of the V1–V2 pairs at 2.55 Å, none of the V2–V2 pairs at 2.55 Å, none of the V1–V1 pairs at 4.34 Å, none of the V2–V2 pairs at 4.42 Å and none at 4.46 Å", "energy_meV_per_magnetic_atom": -44}, {"order": "spins opposed in half of the V1–V2 pairs at 2.55 Å, all of the V2–V2 pairs at 2.55 Å, all of the V1–V1 pairs at 4.34 Å, all of the V2–V2 pairs at 4.42 Å and all at 4.46 Å", "energy_meV_per_magnetic_atom": -40}, {"order": "no moments", "energy_meV_per_magnetic_atom": 0}]}, "ground_state": {"method": "r²SCAN", "program": "dft", "energy_above_hull_meV_per_atom": 122}, "notes_on_the_results": {"notes": ["By their coarse meshes of k-points, the list's energies can be several meV off.", "The polarisation is averaged over about 0.1 eV, and is negative since it favours the minority spin.", "Spins are opposed in all of the V2–V2 pairs at 2.57 Å and in half of the V1–V2 pairs at 2.58 Å.", "This is the lowest state found from 15 collinear starts. The list's distances and energies, per V, are from rougher runs with fewer k-points, on the structure relaxed from parallel spins. With the two compared states relaxed and with the full k-points, this state lies 56 meV per V below the state without moments. The list leaves out further states, from −40 up.", "In its magnetic order, a distortion strains the crystal by up to 0.9% and shifts atoms by up to 0.05 Å, which is averaged out in the structure that is given."]}}